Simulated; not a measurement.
{"formula": "La2HfSe5", "space_group": "Pnma", "property": "band gap", "method": {"name": "HSE06, without phonons or spin–orbit coupling, but for the values that name the coupling", "program": "dft", "known_error": "In our tests on 150 semiconductors to which it gave 1 to 4 eV, HSE06 missed the measured gap by 0.3 eV on average, and was up to about 1 eV too narrow in ionic ones."}, "notes": ["The change that spin–orbit coupling makes to the gap is from HSE06 made self-consistent with it.", "In our tests on 16 gaps under 4 eV, HSE06 with the coupling was 0.2 eV narrower than measured on average, and it can be 1 eV narrower in an ionic crystal."], "structure": {"cell": {"a": 12.05, "b": 8.554, "c": 7.77}, "sites": [["La", "8d", 0.1723, -0.0001, 0.0561], ["Hf", "4c", 0.0086, 0.25, 0.5728], ["Se", "4c", 0.0057, 0.25, 0.9414], ["Se", "4c", 0.1898, 0.25, 0.3593], ["Se", "4c", 0.2929, 0.25, 0.8399], ["Se", "8d", 0.0741, 0.5351, 0.6756]], "relaxed_in": "r²SCAN", "starting_structure": "a calculated one from the Materials Project"}, "values": {"band_gap_eV": 1.42, "gap_type": "direct", "valence_top_at": "Γ", "conduction_bottom_at": "Γ", "least_direct_gap_eV": 1.42, "band_gap_with_spin_orbit_eV": 1.31, "least_direct_gap_with_spin_orbit_eV": 1.31}, "ground_state": {"method": "r²SCAN", "program": "dft", "energy_above_hull_meV_per_atom": 0, "band_gap_eV": 1.1, "band_gap_with_spin_orbit_eV": 1.01, "magnetic_order": "none"}, "run_times": {"this_property": ["HSE06 single point with band energies (32 atoms, 12 k-points, bands at 2 k-points): 62 s on 32 vCPUs (AMD EPYC).", "HSE06 single point (32 atoms, 8 k-points): 34 s on 32 vCPUs (AMD EPYC).", "HSE06+SOC single point (32 atoms, 8 k-points): 4.8 min on 32 vCPUs (AMD EPYC).", "Together these used 3.4 vCPU-hours."]}}